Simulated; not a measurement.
{"formula": "FrFe2Te3", "space_group": "Cmcm", "property": "magnetocrystalline anisotropy and orbital moments", "method": {"name": "r²SCAN with spin–orbit coupling, by second variation with a local stand-in for r²SCAN's exchange–correlation kernel in the spins' response", "program": "dft", "known_error": "On insulators with first-row d³ or high-spin d⁵ ions in our tests, it missed the measured anisotropy by up to 0.35 meV per magnetic atom."}, "notes": ["Orbital moments are means over a site's atoms, within atomic spheres, in second variation, and positive where parallel to the atom's spin.", "With so heavy an element, second variation can be a third off a self-consistent result.", "The finest k-mesh has 240 points, with 417 empty bands and a smearing of 0.05 eV.", "The anisotropy is for 0 K, and includes the dipolar energy. We haven't tested the orbital moments against measurements.", "The remaining notes are on the crystal's structure and ground state.", "Nearly all the compounds of Fr from which the hull is built are copies of like elements' compounds, so a missing competing phase is likelier than usual.", "r²SCAN's large moments can open a gap in a chalcogenide or pnictide of Fe, Co or Ni that is really a metal, as FeSe is, though a real gap may also be over twice as wide.", "r²SCAN+rVV10 can choose the wrong magnetic order, or give one to a crystal that really has none."], "values": {"anisotropy_constant_MJ_per_m3": 0.46, "anisotropy_energy_meV_per_magnetic_atom": 0.29, "easy_axis": "a", "hard_axis": "b", "direction_is_clear_of_the_known_error": false, "orbital_moments_μB": {"spins along a": {"Fe": 0.106}, "spins along c": {"Fe": 0.108}}}, "structure": {"cell": {"a": 10.445, "b": 12.636, "c": 6.082}, "sites": [["Fr", "4c", 0, 0.1534, 0.25], ["Fe", "8e", 0.37, 0, 0], ["Te", "4c", 0, 0.63, 0.25], ["Te", "8g", 0.2344, 0.8832, 0.25]], "relaxed_in": "r²SCAN+rVV10", "starting_structure": "a guess, made by putting other elements into another crystal's structure, with its cell estimated from like compounds, by learned potentials and a fit to DFT's volumes"}, "ground_state": {"method": "r²SCAN+rVV10", "program": "dft", "energy_above_hull_meV_per_atom": 0, "magnetic_order": "antiferromagnetic"}, "notes_on_the_results": {"notes": ["In the calculated order, spins are parallel out to 2.72 Å, and opposed in all of the Fe–Fe pairs at 3.04 Å and in all at 4.08 Å. The real crystal's pattern can be another.", "Spin–orbit coupling is added to the collinear state by second variation. In r²SCAN the spin moments within atomic spheres are Fe ±3.22 μB. Without spin–orbit coupling, and on a rough k-mesh, the gap is about 0.9 eV.", "The easiest direction comes out as a. Spins along c cost 0.286 meV per magnetic atom more, and along b, the hardest, 0.734. The barrier between the first two is K = 0.46 MJ/m³. In our tests on insulators semilocal functionals have missed by as much as this K, so which direction is easiest is in some doubt. The order has less symmetry than the crystal, and this is for the domain whose spins are reversed by the shortest step along [1 −1 0] and kept by that along [110].", "In meV per magnetic atom, the energy along c less that along a is made of +0.169 from spin–orbit coupling in second variation and +0.117 from the dipolar fields of every atom's moment, an anion's too (without a sample's shape). Half the change in each element's spin–orbit energy is Fr +0.019, Fe −0.090, Te +0.222. That splits what two elements cause together equally between them, and would add up to the first part if second order were exact."]}, "run_times": {"this_property": ["r²SCAN single point with force-theorem magnetic anisotropy, 2 runs (24 atoms, 30 k-points, spin-polarised): 8.9 min and 36 min (240-point k-mesh for the non-self-consistent bands) on 16 vCPUs (Intel Xeon).", "pymatgen, Ewald sums of magnetic dipoles: 1 s on 4 vCPUs (Intel Xeon).", "Together these used 12 vCPU-hours."]}}